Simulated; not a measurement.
{"formula": "Ca2SiO4", "space_group": "P2_1/c", "property": "point defect", "of": {"defect": "La on Ca's site", "site": ["Ca", "4e", 0.017, 0.0023, 0.2985]}, "method": {"name": "r²SCAN supercell at one k-point, searched from several starting structures in PBEsol, corrected for its size, and set against HSE06's band edges", "program": "VASP 6.6.1, with our DFT code for the band edges and the permittivity, and pydefect 0.10.1 for the correction", "known_error": "Twenty donors' levels were 0.15 eV from measured ones on average, but the seven deeper than 0.1 eV were 0.4 off and the worst 1.4; formation energies were 0.5 eV off for Schottky and Frenkel pairs, nearly all in halides, and a like calculation of neutral oxygen vacancies was 0.8 eV off."}, "notes": ["Where La has a partly filled d or f shell, its levels are less sure, since r²SCAN misplaces such a shell.", "The remaining notes are on the crystal's structure and ground state.", "A real form can lie above another if it is made at high pressure or temperature. DFT can also misrank two forms, as r²SCAN puts rutile above anatase, and hcp Co above bcc.", "The gap in r²SCAN is typically 20 to 30% too narrow, by our tests."], "caution": "Some of these results are doubtful; see the notes after them.", "values": {"host_band_gap_eV": 6.64, "stable_charges": [1, 0], "further_charges_may_be_stable": true, "transition_levels": [{"charges": "+1/0", "above_valence_band_eV": null, "below_conduction_band_eV": null}], "formation_energy_with_fermi_level_at_valence_band_top_eV": {"+1": -3.77, "0": null}, "formation_energy_with_fermi_level_in_mid_gap_eV": -0.45, "growth_for_these_energies": {"favours_the_defect": "most", "chemical_potentials_from_elements_at_0_K_eV": {"La": -1.78, "Ca": -1.36}, "in_equilibrium_with": ["solid CaO from the Materials Project", "solid LaSi₂ from the Materials Project", "solid CaLa₄Si₃O₁₃ from the Materials Project"]}, "unpaired_electrons": {"+1": 0, "0": 1}}, "structure": {"cell": {"a": 5.505, "b": 6.738, "c": 10.387, "beta": 117.03}, "sites": [["Ca", "4e", 0.017, 0.0023, 0.2985], ["Ca", "4e", 0.2952, 0.6562, 0.5688], ["Si", "4e", 0.3494, 0.2184, 0.5817], ["O", "4e", 0.1499, 0.1679, 0.1375], ["O", "4e", 0.2752, 0.1704, 0.9271], ["O", "4e", 0.2755, 0.5138, 0.0583], ["O", "4e", 0.3287, 0.7501, 0.3066]], "relaxed_in": "r²SCAN", "starting_structure": "a measured one from the Crystallography Open Database"}, "ground_state": {"method": "r²SCAN", "program": "our DFT code", "energy_above_hull_meV_per_atom": 14, "magnetic_order": "none"}, "notes_on_the_results": {"notes": ["Charges from +1 to −1 were calculated, in a supercell of 112 atoms whose images lie 11.5 Å apart. There, at one mean-value k-point, away from Γ, VASP relaxed ten defect structures with PBEsol, and then, with r²SCAN, the best at each charge that the defect held. A relaxation stops, often at its first step in the second functional, once it is predicted to gain under 4 meV more in the first or 8 meV in the second, and that gain is counted. One that runs out of steps may have up to 50 meV left. The size correction (after Kumagai and Oba) uses a static permittivity of 11.0 to 13.6 by axis. Of two sites it is on the one that is lowest at a charge of +1, by 0.21 eV in PBEsol. Its other charges were started only there, and on another site its levels may differ.", "Aligned by the mean electrostatic potential, HSE06's valence-band top lies 0.80 eV below r²SCAN's, and its conduction-band bottom 0.20 eV above r²SCAN's, whose gap is 5.64 eV with the supercell's settings. Unless it is said below, a deep level stays put while those edges move, so its depth changes by that edge's shift.", "At a charge of +1, it has 8 O at 2.42 to 2.60 Å, where Ca had 8 O at 2.39 to 2.64 Å. At a charge of 0, with one unpaired electron and 50% of the atoms' spin on one La, it has 8 O at 2.44 to 2.70 Å, where Ca had 8 O at 2.39 to 2.64 Å. At a charge of −1, it has 8 O at 2.44 to 2.74 Å and 1 Si at 2.80 Å, where Ca had 8 O at 2.39 to 2.64 Å.", "The following capture's numbers are only for information, and aren't settled, since the energy of one of its two charges isn't. At a charge of 0 the defect can capture a hole from the valence-band top, which frees 5.80 eV. The atoms then move, by 2.6 amu^½ Å in mass-weighted distance, and give 1.39 eV to phonons, so the emission peaks at 4.41 eV. Of that relaxation, 0.41 eV is the correction for the cell's size, mostly for the ions' polarisation beyond it. The motion and its forces are only those within the cell. By the forces that set off that motion, the phonons' mean energy is 68 meV, and so the Huang–Rhys factor is 20. That makes the band 0.72 eV wide at half its height in the cold, and 0.78 eV at 300 K. The two states' parabolas cross 3.5 eV up, which is the classical barrier to capture without light. Any error in HSE06's gap passes into these energies.", "At a charge of 0 the electron settles on La, whose empty 4f levels r²SCAN puts too low, so that charge's energy and levels aren't settled. Whether a charge more negative than 0 is stable isn't known, since that turns on an energy that this method can't give.", "These numbers aren't settled, and are only for information. With the Fermi level at the valence-band top, the formation energy came out at 2.03 eV at a charge of 0 and 8.20 eV at −1. Counted from the valence-band top, the runs put the level (+1/0) at 5.80 eV and the level (0/−1) at 6.18 eV.", "O₂ is taken as no richer than at 1000 K and 1 bar, and all else is at 0 K. With the Fermi level less than 3.77 eV above the valence-band top its energy is below zero, so it would form until it had pushed the Fermi level back.", "Only the nearest neighbours are listed, so longer bonds may be left out. HSE06 often makes so wide a gap too narrow, by a few tenths of an eV or, in the widest, by over 2 eV, so levels may lie further from one edge or both than is given, and one just inside the true gap may be missed. The edges' error also passes into the formation energies of charged states, and of those with a shallow or localised carrier.", "The remaining notes are on the crystal's structure and ground state.", "The crystal lies 14 meV per atom above another structure of this formula, a measured one (COD 9014595) in space group Pnma."]}, "run_times": {"this_property": ["Our DFT code, r²SCAN single point (28 atoms, 30 k-points): 12 s on 4 vCPUs (AMD EPYC).", "Our DFT code, HSE06 single point (28 atoms, 18 k-points): 55 s on 16 vCPUs (AMD EPYC).", "Our DFT code, r²SCAN single point with band energies (28 atoms, 72 k-points, bands at 4 k-points): 8 s on 16 vCPUs (AMD EPYC).", "Our DFT code, r²SCAN DFPT Γ-point phonons, permittivity and Born charges with their ground state (28 atoms, 30 k-points, further k-points of its own for the field's response): 61 s on 16 vCPUs (AMD EPYC).", "pydefect, finite-size charge corrections, 11 runs: 2 to 3 s each on 4 vCPUs (AMD EPYC), summing to 27 s.", "Its runs, timed or not, include those on the perfect crystal, and any on an element, but not those behind its hull of competing phases."]}}